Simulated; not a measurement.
{"material": "amorphous Sb₂₅Ge₁₀Se₅₅S₁₀", "nominal_atomic_percent": {"Ge": 10.0, "S": 10.0, "Sb": 25.0, "Se": 55.0}, "how_its_cells_were_made": "A learned potential (a NEP) cooled 6 melts of about 100 atoms (starting temperature 1200 K) at 0.7 K/ps, under 0.3 GPa, and another, PET-MAD, annealed them. VASP, in r²SCAN+rVV10 without spin, then relaxed each glass's atoms and volume at 0 K. The melts were cooled under a load, which was chosen to bring six trial glasses near their measured densities. So fast a quench leaves more disorder than a real glass has, and the composition may really crystallise or unmix.", "cell": "Number 3 of 6. One cell's values scatter about the glass's.", "atoms_in_the_cell": {"Ge": 10, "S": 10, "Sb": 24, "Se": 54}, "structure": {"method": "A learned potential's quench, last relaxed in r²SCAN+rVV10 by our DFT code.", "cubic_cell_side_angstrom": 14.314, "positions_angstrom": {"Ge": [[5.85, 10.19, 2.4], [10.96, 1.8, 8.53], [3.71, 10.21, 13.56], [5.23, 4.54, 5.45], [2.86, 5.85, 7.94], [9.58, 7.4, 13.3], [7.44, 2.09, 12.91], [6.38, 13.64, 2.98], [1.34, 9.19, 7.43], [14.28, 3.23, 8.66]], "S": [[10.02, 3.36, 9.86], [1.33, 0.47, 6.22], [10.55, 2.8, 4.38], [9.34, 9.82, 7.35], [2.59, 8.52, 12.65], [5.76, 0.68, 7.14], [8.62, 0.48, 11.95], [13.25, 13.06, 13.37], [7.54, 9.2, 3.44], [2.41, 6.01, 10.12]], "Sb": [[6.83, 6.39, 1.09], [8.28, 11.93, 8.03], [13.9, 8.38, 10.1], [6.73, 9.8, 11.74], [11.86, 8.52, 1.42], [3.72, 1.52, 8.33], [7.94, 3.3, 7.62], [4.59, 2.59, 2.53], [10.64, 1.87, 11.76], [10.92, 10.38, 11.99], [0.71, 13.27, 8.05], [9.9, 14.15, 3.79], [0.73, 3.59, 12.11], [9.54, 5.08, 4.5], [3.66, 2.23, 13.0], [0.66, 5.55, 1.38], [12.04, 2.98, 2.43], [11.69, 10.53, 7.11], [13.66, 0.36, 4.73], [4.22, 6.93, 11.61], [0.53, 0.34, 0.26], [0.48, 11.32, 12.73], [6.02, 8.77, 5.38], [4.85, 12.91, 6.28]], "Se": [[1.28, 11.16, 6.19], [13.58, 11.14, 3.8], [9.07, 3.37, 14.14], [8.06, 0.77, 2.2], [4.17, 10.11, 4.06], [1.2, 4.45, 7.0], [5.85, 11.07, 7.9], [3.0, 6.51, 2.08], [3.24, 13.29, 8.82], [4.19, 0.11, 3.36], [0.15, 8.04, 1.9], [12.53, 10.68, 9.78], [13.35, 4.55, 10.41], [8.33, 11.54, 10.64], [11.71, 0.2, 10.09], [0.68, 5.95, 13.16], [5.74, 1.06, 14.18], [12.01, 6.17, 4.33], [13.4, 2.37, 13.72], [11.05, 8.25, 3.96], [1.82, 9.69, 9.67], [13.78, 7.73, 7.58], [4.84, 11.6, 12.03], [3.27, 3.58, 4.59], [0.98, 1.47, 9.79], [10.28, 8.01, 11.11], [5.24, 8.89, 0.52], [5.04, 4.87, 7.82], [12.59, 2.71, 7.08], [12.01, 11.39, 1.97], [7.21, 12.59, 4.91], [6.26, 12.11, 1.18], [11.08, 6.17, 0.36], [7.11, 3.12, 5.08], [9.22, 1.07, 7.15], [9.38, 9.43, 0.18], [0.66, 12.92, 3.23], [0.02, 2.61, 3.63], [2.02, 11.24, 0.54], [11.57, 13.0, 6.92], [7.8, 4.0, 1.69], [2.4, 2.63, 1.08], [6.32, 3.33, 11.14], [13.13, 9.3, 13.2], [5.99, 6.4, 4.2], [7.5, 6.34, 12.86], [9.6, 5.23, 7.09], [4.45, 5.28, 0.67], [11.67, 0.46, 1.89], [9.91, 11.56, 3.0], [2.25, 0.09, 12.62], [5.15, 1.3, 10.61], [5.52, 8.38, 9.89], [3.03, 7.75, 6.49]]}}, "density": {"method": "The volume that VASP's r²SCAN+rVV10 gave after the learned potential's quench.", "known_error": "It was about 4% under the measured density in 32 chalcogenide glasses and films.", "g_per_cm3": 4.66}, "thermal_conductivity": {"method": "Calculated by the harmonic theory of Allen and Feldman, in r²SCAN+rVV10 without spin, by our plane-wave PAW DFT code. That relaxed the cell's atoms again at its volume, to 0.003 eV/Å, and found its force constants by perturbation theory, at 300 eV and Γ. They were interpolated to 4×4×4 wavevectors. The long-ranged forces of the Born charges are left out in this cell, where the filled and empty levels at that k-point, which may be a defect's, lie within 0.5 eV, and the levels there are smeared by 0.05 eV. A mode's diffusivity sums its couplings to the others by the heat flux, and we gave that sum's delta function a Gaussian's standard deviation of 0.38 meV, which is four spacings of the lower half of the modes. The modes have Bose–Einstein statistics, and the structure is frozen at every temperature. Anharmonicity, the long free paths of sound waves, any electrons' heat and a film's interfaces are left out.", "known_error": "It usually reads low, and it failed its check on changes. For about 35 chalcogenide glasses and films at room temperature, it gave a median of about 0.75 of the measured value, and 0.6 to 1.15 for eight in ten. Most bulk selenides read about 0.7, as did Ge₂Sb₂Te₅, the best-measured film, while one laboratory's films and two Te-rich glasses mostly read high. It followed the changes among bulk Ge–Ga–Se glasses, but among like tellurides it did worse than assuming none. Other temperatures are unchecked, and many such glasses soften or crystallise below 600 K.", "at_300_k_w_per_m_k": 0.159, "along_x_y_and_z_at_300_k_w_per_m_k": [0.169, 0.152, 0.156], "by_temperature_w_per_m_k": {"100 K": 0.145, "150 K": 0.153, "200 K": 0.156, "250 K": 0.158, "300 K": 0.159, "400 K": 0.16, "500 K": 0.161, "600 K": 0.161}}, "run_times": ["r²SCAN+rVV10 relaxation, perturbation theory and Allen–Feldman sums in our DFT code (98 atoms): 897 s on 16 vCPUs (AMD EPYC)."]}